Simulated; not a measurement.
{"formula": "CeYbS3", "space_group": "Cmcm", "property": "plasma frequency and Fermi velocity", "method": {"name": "r²SCAN", "program": "The DFT code and BoltzTraP2 26.3.1", "known_error": "In our tests on 28 metals, its plasma frequencies missed the measured ones by 13% in the median and were mostly too high, most of all in the magnets Fe and FeSn, at 1.7 and 2.6 times the measured."}, "notes": ["BoltzTraP2 interpolated the bands from 356 irreducible k-points. The sums over the Fermi surface are at 300 K, without spin–orbit coupling, averaged over magnetic domains. The plasma frequency is Drude's, unscreened. All electrons are taken to have one mean free path λ, which isn't calculated. Correlations that make electrons heavier are left out.", "These are the figures of the magnetic order that is given, and can change much with that order.", "Where Ce's 4f states lie at the Fermi level, their correlation can make the real velocity and plasma frequency far lower.", "The remaining notes are on the crystal's structure and ground state.", "r²SCAN leaves the 4f electron of trivalent Ce at the Fermi level, which can make an insulator a metal. A partly filled 4f shell has several states in r²SCAN, and a calculation can end in one that is up to 0.1 eV per atom above the lowest. r²SCAN binds trivalent Yb too weakly, by about 0.6 eV for each Yb atom beyond its usual error, and divalent YbCl₂ by 0.4, in our tests against measurement. It also puts Yb's filled 4f levels too high, which narrows the gap of a compound of divalent Yb or closes it.", "r²SCAN can give a metal moments that are too large, or that the real one lacks, and can choose the wrong order."], "caution": "The crystal's structure or ground state is in some doubt; see the notes after the results.", "values": {"plasma_frequency_eV": 0.55, "rms_fermi_velocity_1e5_m_per_s": 0.37, "resistivity_times_mean_free_path_1e-16_ohm_m2": 71.1, "lowest_plasma_frequency_eV": 0.26, "highest_plasma_frequency_eV": 0.83, "resistivity_times_mean_free_path_along_best_axis_1e-16_ohm_m2": 33.4, "resistivity_times_mean_free_path_along_worst_axis_1e-16_ohm_m2": 246}, "structure": {"cell": {"a": 3.898, "b": 12.758, "c": 9.374}, "sites": [["Ce", "4c", 0, 0.2516, 0.25], ["Yb", "4a", 0, 0, 0], ["S", "4c", 0, 0.9049, 0.25], ["S", "8f", 0, 0.3565, 0.566]], "relaxed_in": "r²SCAN", "starting_structure": "a calculated one from the Materials Project"}, "ground_state": {"method": "r²SCAN", "program": "dft", "energy_above_hull_meV_per_atom": 0, "magnetic_order": "antiferromagnetic"}, "notes_on_the_results": {"notes": ["The plasma frequency is 0.83 eV along c, 0.40 along b and 0.26 along a, with a root mean square of 0.55. On their own k-mesh, these sums have 1.97 states per eV and atom at the Fermi level.", "The resistivity times λ is 33.4 × 10⁻¹⁶ Ω m² along c, 122 along b and 246 along a, with a harmonic mean of 71.1.", "The remaining notes are on the crystal's structure and ground state.", "With an open 4f shell on Yb, the crystal may really have a gap: in our tests r²SCAN left none in NaYbS₂, to which HSE06 gave 2.2 eV."]}, "run_times": {"this_property": ["r²SCAN single point with band energies, 14 runs (20 atoms, 240 k-points, spin-polarised): from 21 min (bands at 178 k-points) to 80 min (bands at 138 k-points) on 16 vCPUs (AMD EPYC), summing to 9.2 h.", "r²SCAN single point with band energies, with its SCF unconverged, 4 runs (20 atoms, 240 k-points, spin-polarised): from 57 min to 62 min (both of those: bands at 178 k-points) on 16 vCPUs (AMD EPYC), summing to 4.0 h.", "BoltzTraP2, band interpolation and Boltzmann transport, 3 runs (20 atoms, 14 bands): from 3 s (55 irreducible k-points) to 3 s (356 irreducible k-points) on 4 vCPUs (Intel Xeon), summing to 9 s.", "Together these used 211 vCPU-hours."]}}